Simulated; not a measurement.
{"formula": "Sr2VO3(PO4)", "space_group": "Cm", "property": "effective masses", "method": {"name": "r²SCAN without spin–orbit coupling or phonons, as the bare bands' conductivity masses, averaged over each edge's carriers at 300 K", "program": "The DFT code and BoltzTraP2 26.3.1"}, "notes": ["A carrier's mass is the harmonic mean over directions.", "The distance to the next band is the least at one k-point, among the states within 0.1 eV of the edge.", "A density-of-states mass gives the effective density of states at 300 K, and can lie under the conductivity mass where a band isn't parabolic.", "Coordinates of k are in the reciprocal axes of the conventional cell.", "The remaining notes are on the crystal's structure and ground state.", "In our tests on thirteen oxides of pentavalent V, the gap in r²SCAN was from 13% narrower than the measured one to 30% wider, and more often wider."], "caution": "Some of these results are doubtful; see the notes after them.", "structure": {"cell": {"a": 7.415, "b": 9.676, "c": 4.862, "beta": 100.67}, "sites": [["Sr", "4b", 0, 0.1964, 0], ["V", "2a", 0.2993, 0, 0.5773], ["P", "2a", 0.7253, 0, 0.412], ["O", "2a", 0.1497, 0, 0.2742], ["O", "2a", 0.5287, 0, 0.5021], ["O", "2a", 0.8671, 0, 0.6824], ["O", "4b", 0.2346, 0.3686, 0.2395], ["O", "4b", 0.267, 0.1428, 0.7602]], "relaxed_in": "r²SCAN", "starting_structure": "a calculated one from the Open Quantum Materials Database"}, "values": {"electron_mass_mₑ": 8.9, "electron_masses_by_direction_mₑ": {"at 14° from the normal to the ab plane": 5.2, "along b": 11, "at 14° from a": 18}, "electron_density_of_states_mass_mₑ": 16, "effective_density_of_conduction_states_at_300_K_per_cm3": 1.6e+21, "conduction_bottom_at": "zone-boundary point k = (0, 1, 0.5)", "distance_to_the_next_conduction_band_eV": 0.0, "hole_mass_mₑ": 9.1, "hole_masses_by_direction_mₑ": {"at 3° from c": 5.2, "along b": 9.2, "at 3° from the normal to the bc plane": 38}, "hole_density_of_states_mass_mₑ": 7.7, "effective_density_of_valence_states_at_300_K_per_cm3": 5.4e+20, "valence_top_at": "zone-boundary point k = (0, 0, 0.5)", "distance_to_the_next_valence_band_eV": 0.2}, "ground_state": {"method": "r²SCAN", "program": "dft", "energy_above_hull_meV_per_atom": 37, "magnetic_order": "none"}, "notes_on_the_results": {"on_the_method": {"known_error": "We have no test on bands as narrow as its electrons' and holes', whose masses depend strongly on the functional, and whose real carriers often hop as small polarons."}}, "run_times": {"this_property": ["r²SCAN single point with band energies, 2 runs (11 atoms, 48 k-points): 17 s (bands at 57 k-points) and 24 s (bands at 97 k-points) on 4 vCPUs (AMD EPYC).", "r²SCAN single point with band energies, 3 runs (11 atoms, 48 k-points): from 14 s (bands at 320 k-points) to 19 s (bands at 292 k-points) on 16 vCPUs (AMD EPYC), summing to 51 s.", "BoltzTraP2, band interpolation and Boltzmann transport (11 atoms, 5 bands, 406 irreducible k-points): 5 s on 4 vCPUs (AMD EPYC).", "Together these used 17 vCPU-minutes."]}}